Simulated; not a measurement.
{"formula": "Ra2Cu2CmNbO8", "space_group": "P4/mmm", "property": "magnetic ground state among collinear orders", "method": {"name": "r²SCAN", "program": "dft", "known_error": "On compounds of Ce, Yb and the actinides in our tests, it told rightly whether a magnet has a net moment or is an antiferromagnet in 29 of 41, and gave moments to 30 of 43 that have no magnetic order."}, "notes": ["The moments are spins alone, and a site's is that within a sphere whose radius is about 0.4 of its atom's shortest bond.", "The values with spin–orbit coupling rest on a further run, with no atom moved and the spins started along c. All the others leave it out.", "Nearly all the compounds of Cm and Ra from which the hull is built are copies of like elements' compounds, so a missing competing phase is likelier than usual.", "r²SCAN binds monovalent Cu in oxides too weakly against divalent Cu and the metal, by about 0.1 eV for each Cu atom in our test against measurement. So it makes Cu₂O unstable against CuO and Cu, though the real one is stable.", "With spin–orbit coupling a gap in r²SCAN is usually too narrow, so it needn't be nearer the real one than the gap without."], "caution": "Some of these results are doubtful; see the notes after them.", "values": {"magnetic_order": "antiferromagnetic", "kind_of_order_is_decided_in_this_method": true, "net_moment_μB_per_formula_unit": 0.0, "site_moments_μB": {"Cu": [0.5, -0.5], "Cm": [6.51, -6.51]}, "with_spin_orbit": {"sizes_of_spin_moments_μB": {"Cu": 0.49, "Cm": 6.3}}, "without_it_on_the_same_k_points": {"sizes_of_spin_moments_μB": {"Cu": 0.5, "Cm": 6.51}}, "list_of_orders": [{"order": "the ground state's order (spins opposed in half of the Cm–Cu pairs at 3.25 Å, all of the Cu–Cu pairs at 3.25 Å, all at 3.98 Å, all of the Cm–Cm pairs at 3.98 Å and all of the Cu–Cu pairs at 9.07 Å)", "energy_meV_per_magnetic_atom": -127}, {"order": "spins opposed in half of the Cm–Cu pairs at 3.25 Å, all of the Cu–Cu pairs at 3.25 Å, all at 3.98 Å, all of the Cm–Cm pairs at 3.98 Å and none of the Cu–Cu pairs at 9.07 Å", "energy_meV_per_magnetic_atom": -127}, {"order": "spins opposed in half of the Cm–Cu pairs at 3.25 Å, none of the Cu–Cu pairs at 3.25 Å, all at 3.98 Å, all of the Cm–Cm pairs at 3.98 Å and all of the Cu–Cu pairs at 9.07 Å", "energy_meV_per_magnetic_atom": -119}, {"order": "parallel spins (0.1 μB on Cu)", "energy_meV_per_magnetic_atom": 0}]}, "structure": {"cell": {"a": 3.978, "c": 12.296}, "sites": [["Ra", "2g", 0, 0, 0.3049], ["Cu", "2h", 0.5, 0.5, 0.1331], ["Cm", "1a", 0, 0, 0], ["Nb", "1d", 0.5, 0.5, 0.5], ["O", "2e", 0, 0.5, 0.5], ["O", "2h", 0.5, 0.5, 0.3401], ["O", "4i", 0, 0.5, 0.1212]], "relaxed_in": "r²SCAN", "starting_structure": "a guess, made by putting other elements into another crystal's structure, with its cell estimated from like compounds, by learned potentials and a fit to DFT's volumes"}, "ground_state": {"method": "r²SCAN", "program": "dft", "energy_above_hull_meV_per_atom": 18}, "notes_on_the_results": {"notes": ["By their coarse meshes of k-points, the list's energies can be several meV off.", "Spins are opposed in all of the Cm–Cm pairs at 3.98 Å and in none at 5.63 Å. The spins form alternating (110) layers, 2.8 Å apart. The pairs that O bridges at over 140° are Cu–O–Cu at 3.98 Å (172°), all opposed.", "This is the lowest state found from 16 collinear starts. The list's distances and energies, per Cm, are from rougher runs with fewer k-points, on the structure relaxed from parallel spins. With the two compared states relaxed and with the full k-points, this state lies 133 meV per Cm below parallel spins. The list leaves out further states, from −119 up.", "Without a U, the gap in r²SCAN of a compound with moments on an open d shell can be several times too narrow."]}}